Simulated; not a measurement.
{"property": "capture of carriers at a defect's level", "host": "Hf₀.₅Zr₀.₅O₂ in hafnia's polar orthorhombic form, with Hf and Zr in alternate (001) planes", "formula": "HfZrO4", "space_group": "Pc", "defect": "C on a site of O next to Sc on a site of Hf", "symbol": "C_O–Sc_Hf", "level": "(+2/+1)", "lies_on": "site 2 of O's 4 kinds (2 Hf and 1 Zr at a mean 2.11 Å in the crystal)", "method": "Every value is calculated by DFT, and not measured, in our plane-wave PAW DFT code. Each is under its method's name: the screened hybrid HSE06; DD-r²SCAN, which is r²SCAN with a share of 1/ε∞ = 0.205 of unscreened exact exchange; the middle-range hybrid HISS; or plain r²SCAN, whose gap is too narrow. The cell has 144 sites, on r²SCAN's lattice, with one mean-value k-point and smooth cutoffs centred on 510 eV (HSE06 and HISS) and 540 eV (DD-r²SCAN and r²SCAN). Each charge's start came from a search of many sites, shapes and spins in r²SCAN and HSE06, on an earlier build. HSE06 relaxed those starts. To find two states that a downhill path joins, one charge's structure is then given the other charge and relaxed. Each method relaxed both states at those spins, and followed each along the line through the minima, with closed shells kept unpolarised. Lower electronic states were searched for at both minima's structures, and not at the other points. The points take a looser SCF tolerance than the default, which moved a test's energy by under 0.2 meV. Where the carrier leaves its orbital on the defect, the difference of the two curves is extended as a straight line. Levels have Kumagai and Oba's correction (Phys. Rev. B 89, 195205), and count from that method's own band edges. The ions beyond the cell are added, as a second vibration that a point charge displaces, to the relaxation energies, Huang–Rhys factors, light, barriers and cross-sections. Cross-sections follow Alkauskas, Yan and Van de Walle (Phys. Rev. B 90, 075202), on each method's anharmonic curves. All take HSE06's electron–phonon coupling with the bands within 26 meV of the edge, uncorrected for the cell's charge, and a point charge's Sommerfeld factor at HSE06's harmonic mean mass. That analysis is by our own code. There is no spin–orbit coupling, dispersion term, vibrational entropy or narrowing of the gap by vibrations.", "lab_check": {"result": "This kind missed most of the marks that were set before it was compared with measurements. Only its levels passed. The figures are HSE06's, mostly for Si, Ge and GaN, and no gate oxide or silicon nitride was checked.", "levels": "Passed in HSE06 and DD-r²SCAN, and missed in the other two. 55 of 57 were found, and missed by 0.13 eV on average (10% of the gap), and by up to 0.67. DD-r²SCAN's missed by 0.13, HISS's by 0.18 and r²SCAN's by 0.28. Differences within a host missed by 0.14 eV, which is 90% of their mean size, though those over 0.2 eV had the right sign in 93% of pairs. The only three in oxides (Ga₂O₃ and ZnO) were all about 0.4 eV too shallow (34 to 71% of their depth). HSE06's gaps of GaN and AlN are 8% too narrow, and the other hybrids' 5 to 16% too wide. Oxides' gaps may be further off.", "relaxation_energies": "Missed. 20 were too large by 0.17 eV on average (53% of the measured mean), as an offset and not a factor, and the other hybrids' were larger still. In GaN about 0.07 eV of that comes from how the measured ones are defined. Changes within a host were good to 28%, and those over 0.1 eV had the right sign in 96% of pairs. Ten phonon energies were 37% too low, largely as they leave out the ions beyond the cell.", "light": "Missed. All 16 energies were too low, by 0.45 eV on average (17%; DD-r²SCAN's missed by 12% and HISS's by 11%) and by up to 1.3 in ZnO, though changes over 0.2 eV within a host all had the right sign. Ten widths in GaN were within 11% on average, but their order was unreliable.", "cross_sections": "Missed badly. 30 of 44 got a value. The 16 that release under three times their relaxation energy were off by a median factor of 10, and by up to 10⁵. The other 14 were off by a median factor of about 6,000, and by up to 10¹⁰ or more, nearly all too low, as were all 7 at attractive centres.", "barriers": "Missed. The cross-sections' own had a value for only 11, which missed by 0.02 eV on average, or as much as their size. Of the 16 classical barriers on the curves, 8 were under 0.1 eV, and the rest were 0.12 to 2.3 eV. So a high barrier or a small cross-section here doesn't show that the real capture is slow."}, "known_error": "A random sample, of 69 levels of 25 defects, was repeated in HSE06 in a cell about twice as large, at one k-point. In gaps over 2 eV the levels moved by 0.3% of the gap on average, the relaxation energies by 1.5% of their mean and the barriers by 5% of theirs. In narrower gaps those were 1.3%, 7% and 27%, the last mostly in a few cases. Cross-sections typically moved under twofold, but at worst by over 10⁵ (in Ge). By the later, fuller set of those repeats, about one in nine distances between the minima, and one in seven Huang–Rhys factors, moved by 10% or more. Searching 26 crossings in all coordinates changed their barriers by about 20% of their mean, and lowered 5 by over 0.1 eV. In a small cell, VASP's HSE06 repeated 172 sums of the two relaxation energies to 0.3% of their mean in the wider gaps, and to 0.5% in the narrower. In one more it ended in another electronic state, and was 55% higher. A barrier that rests on an extended curve is rough. Searching 61 defects again, with three times the random moves, found a lower state at 7 of their 183 stable charges (4%).", "definitions": "Q is the mass-weighted distance along the straight line from the higher charge's minimum (x = 0) to the lower's (x = 1). A charge's relaxation energy is its energy at the other's structure above its own minimum. Its phonon energy is from the cell's curvature along Q about that minimum, and its Huang–Rhys factor counts the phonons in its relaxation. A barrier on the curves is the least classical energy at which the two states meet, with the carrier at its band's edge. Tunnelling or a crossing off the line can make a real activation energy far lower, and a repulsive centre's field adds to it. Marcus's is (released − λ)²/4λ, for the mean relaxation energy λ, where the two are within twofold. A capture is inverted if it releases more than the final charge's relaxation energy. Light's energies are vertical ones, between the level and that band's edge. They're given where they lie in the gap and both charges keep the carrier on the defect, and don't show that it glows. A width is at half height, for a Gaussian. It takes one vibration along the line for all those in the cell, and so is narrower than they would give wherever soft and stiff ones both take part. A cross-section is for direct capture by many phonons alone, into one final structure, and is the coefficient over √(3kT/m), with the density-of-states mass. It leaves out capture through excited or hydrogen-like states, other vibrations, Auger capture and light, so a real one can be far larger. The carrier is taken to be in its band, though many oxides trap holes by themselves. A host's atom between the sites, with an empty site beside it, has sometimes just swung aside by about 1 Å, with its bonds whole. A small v is a vacancy.", "notes_with_values_in_HSE06_unless_they_name_another_method": ["In this host HSE06 traps a hole with no defect, about 0.35 eV from its band's edge. So a defect binds one only by as much as its level is deeper than that.", "Some of these results are doubtful; see the notes after them."], "band_gap_eV": {"HSE06": 5.62, "DD-r²SCAN": 6.33, "HISS": 6.49, "r²SCAN": 4.47}, "level_above_valence_band_eV": {"HSE06": 3.05, "DD-r²SCAN": 3.47, "HISS": 3.71, "r²SCAN": 2.26}, "distance_between_the_minima_u½Å": {"HSE06": 2.38, "DD-r²SCAN": 2.38, "HISS": 2.49, "r²SCAN": 2.28}, "longest_move_of_an_atom_Å": {"HSE06": 0.2, "DD-r²SCAN": 0.21, "HISS": 0.22, "r²SCAN": 0.21}, "part_of_each_relaxation_energy_from_ions_beyond_the_cell_eV": 0.29, "states": [{"charge": 2, "net_spin_μB": 1, "structure_in_HSE06": "One C lies between the sites, with 2 O at 1.37 to 1.39 Å, 1 Sc at 2.25 Å, 1 Hf at 2.39 Å and 1 Zr at 2.39 Å. One Sc lies 0.31 Å from a 7-fold site of Hf, with 6 O at 2.05 to 2.19 Å and 1 C at 2.25 Å. A 3-fold site of O is empty, 1.59 Å from the C and 2.30 Å from the Sc. Those two atoms are 2.25 Å apart.", "relaxation_energy_eV": {"HSE06": 1.3, "DD-r²SCAN": 1.35, "HISS": 1.41, "r²SCAN": 1.24}, "phonon_energy_meV": {"HSE06": 37, "DD-r²SCAN": 38, "HISS": 36, "r²SCAN": 39}, "Huang_Rhys_factor": {"HSE06": 31.0, "DD-r²SCAN": 32.0, "HISS": 35.0, "r²SCAN": 28.0}}, {"charge": 1, "net_spin_μB": 0, "structure_in_HSE06": "One C lies between the sites, with 2 O at 1.42 to 1.52 Å, 1 Zr at 2.16 Å, 1 Sc at 2.24 Å and 1 Hf at 2.36 Å. One Sc lies on a 7-fold site of Hf, with 6 O at 2.09 to 2.19 Å and 1 C at 2.24 Å. A 3-fold site of O is empty, 1.59 Å from the C and 2.28 Å from the Sc. Those two atoms are 2.24 Å apart.", "relaxation_energy_eV": {"HSE06": 1.3, "DD-r²SCAN": 1.35, "HISS": 1.44, "r²SCAN": 1.2}, "phonon_energy_meV": {"HSE06": 42, "DD-r²SCAN": 43, "HISS": 44, "r²SCAN": 41}, "Huang_Rhys_factor": {"HSE06": 28.0, "DD-r²SCAN": 28.0, "HISS": 30.0, "r²SCAN": 26.0}}], "electron_capture": {"reaction": "C_O–Sc_Hf(+2) + e⁻ → C_O–Sc_Hf(+1)", "centre": "attractive", "energy_released_eV": {"HSE06": 2.57, "DD-r²SCAN": 2.86, "HISS": 2.78, "r²SCAN": 2.21}, "Marcus's_barrier_eV": {"HSE06": 0.31, "DD-r²SCAN": 0.42, "HISS": 0.33, "r²SCAN": 0.2}, "emitted_light_eV": {"HSE06": 1.27, "DD-r²SCAN": 1.51, "HISS": 1.35, "r²SCAN": 1.01}, "its_width_at_0_K_eV": {"HSE06": 0.56, "DD-r²SCAN": 0.57, "HISS": 0.59, "r²SCAN": 0.55}, "absorbed_light_that_frees_the_carrier_eV": {"HSE06": 3.87, "DD-r²SCAN": 4.21, "HISS": 4.19, "r²SCAN": 3.45}, "doubts_on_the_cross_section": "With the coupling at C_O–Sc_Hf(+2) instead, HSE06 gives 1.4e-18 cm². An attractive centre often captures much faster through its hydrogen-like states.", "direct_multiphonon_cross_section_at_300_K_cm²": {"HSE06": 2.7e-17, "DD-r²SCAN": 1.2e-18, "HISS": 1.9e-17, "r²SCAN": 3.1e-16}, "its_range_among_the_hybrids_in_decades": 1.4, "in_HSE06": {"coupling_eV_per_u½Å": 0.021, "coupling_taken_at": "C_O–Sc_Hf(+1)", "Sommerfeld_factor_at_300_K": 18.0, "coefficient_at_300_K_cm³_per_s": 2.4e-10, "cross_section_cm²": {"150 K": 1.1e-17, "450 K": 8.5e-17}, "its_activation_energy_near_300_K_eV": 0.06}}, "hole_capture": {"reaction": "C_O–Sc_Hf(+1) + h⁺ → C_O–Sc_Hf(+2)", "centre": "repulsive", "energy_released_eV": {"HSE06": 3.05, "DD-r²SCAN": 3.47, "HISS": 3.71, "r²SCAN": 2.26}, "barrier_rests_on_an_extended_curve_in": "r²SCAN", "Marcus's_barrier_eV": {"HSE06": 0.59, "DD-r²SCAN": 0.84, "HISS": 0.92, "r²SCAN": 0.22}, "emitted_light_eV": {"HSE06": 1.75, "DD-r²SCAN": 2.12, "HISS": 2.3, "r²SCAN": 1.02}, "its_width_at_0_K_eV": {"HSE06": 0.59, "DD-r²SCAN": 0.6, "HISS": 0.61, "r²SCAN": 0.57}, "absorbed_light_that_frees_the_carrier_eV": {"HSE06": 4.35, "DD-r²SCAN": 4.82, "HISS": 5.15, "r²SCAN": 3.46}, "doubts_on_the_cross_section": "With the coupling at C_O–Sc_Hf(+1) instead, HSE06 gives under 1e-24 cm².", "direct_multiphonon_cross_section_at_300_K_cm²": {"HSE06": 4.9e-22, "DD-r²SCAN": 1.7e-24, "HISS": "under 1e-24", "r²SCAN": 2.8e-18}, "in_HSE06": {"coupling_eV_per_u½Å": 0.049, "coupling_taken_at": "C_O–Sc_Hf(+2)", "Sommerfeld_factor_at_300_K": 0.016, "coefficient_at_300_K_cm³_per_s": 3.6e-15, "cross_section_cm²": {"150 K": 2e-23, "450 K": 7.3e-21}, "its_activation_energy_near_300_K_eV": 0.16}}, "agreement_between_methods": {"the_level_lies": {"in the gap's upper half": "HSE06, DD-r²SCAN, HISS and r²SCAN"}, "the_lower_barrier_on_the_curves_is": {"the electron's": "HSE06, DD-r²SCAN and HISS", "neither, within 0.05 eV or both too high": "r²SCAN"}, "the_electron's_capture_is": {"inverted": "HSE06, DD-r²SCAN, HISS and r²SCAN"}, "the_hole's_capture_is": {"inverted": "HSE06, DD-r²SCAN, HISS and r²SCAN"}, "range_of_λ_among_the_hybrids_as_percent_of_its_mean": 9}, "atoms_in_HSE06": {"orbital_that_takes_the_carrier": "By Löwdin's projections at x = 0.5 and one k-point, which can make like atoms differ, it has 42% on C1 (mostly p), 17% on Zr2 (mostly d), 9% on O1 (mostly p), 8% on Sc1 (mostly d) and 6% on O2 (mostly p), and 2% on the half of the atoms that is furthest from the defect.", "bonds_and_near_distances_that_change_most_Å_from_+2_to_+1": ["Zr2–C1 2.388 → 2.159", "O1–Zr3 2.697 → 2.519", "O2–C1 1.394 → 1.516", "Zr2–O2 2.348 → 2.243", "O11–Zr2 2.007 → 2.094", "Zr4–O10 2.207 → 2.140"], "columns": "atom | place at x = 0, in Å from the defect's middle | move to x = 1, in Å | moments at x = 0 and 1, in μB | Bader charges likewise", "nearest_atoms": ["C1 | -0.35 0.53 0.83 | 0.15 0.14 0.01 | 0.43 0.00 | 0.50 -0.04", "Sc1 | 0.66 -1.26 -0.09 | -0.03 0.04 0.06 | 0.08 0.00 | 2.11 2.09", "O1 | 0.75 0.18 1.56 | 0.08 -0.08 0.06 | 0.13 0.00 | -1.29 -1.26", "O2 | -1.44 0.65 1.70 | 0.01 -0.01 0.03 | 0.10 0.00 | -1.30 -1.24", "O3 | 1.73 -2.46 -1.35 | -0.01 0.02 0.01 | 0.00 0.00 | -1.38 -1.39", "O4 | 1.86 -2.28 1.25 | -0.01 -0.04 0.01 | 0.01 0.00 | -1.38 -1.38", "O5 | 2.17 0.07 -0.82 | 0.03 0.00 0.01 | 0.00 0.00 | -1.38 -1.38", "O6 | -0.82 -2.02 1.26 | -0.01 -0.01 0.01 | 0.01 0.00 | -1.37 -1.37", "O7 | -0.98 -1.95 -1.33 | -0.01 0.00 0.01 | 0.00 0.00 | -1.39 -1.39", "Hf1 | -2.17 1.82 -0.04 | 0.07 -0.02 0.05 | 0.03 0.00 | 2.72 2.73", "O8 | -0.97 2.90 -1.31 | 0.01 -0.01 0.00 | 0.00 0.00 | -1.40 -1.40", "Zr1 | 0.34 1.81 -2.72 | 0.00 0.00 -0.01 | 0.00 0.00 | 2.71 2.71", "Zr2 | 0.25 1.97 2.64 | -0.05 -0.04 -0.09 | 0.09 0.00 | 2.68 2.56", "O9 | -2.86 0.08 -0.76 | 0.01 0.00 0.01 | 0.00 0.00 | -1.38 -1.38", "O10 | -0.88 3.18 1.27 | -0.05 0.11 0.00 | 0.03 0.00 | -1.39 -1.39", "Zr3 | 2.95 -1.02 2.55 | -0.04 0.02 -0.02 | 0.00 0.00 | 2.73 2.74", "O11 | 1.63 2.82 3.83 | 0.02 -0.03 -0.03 | 0.00 0.00 | -1.37 -1.39", "Zr4 | -2.42 4.15 2.52 | -0.01 0.01 0.01 | 0.01 0.00 | 2.75 2.74"]}, "curves_in_HSE06": {"columns": "x | Q in u½Å | the cell's energy in eV above its own minimum, of C_O–Sc_Hf(+2) | of C_O–Sc_Hf(+1). Brackets mark a point that the curve leaves out, as one charge's electrons are changing their state there or before it, and a dash one that wasn't obtained.", "points": ["-1.79 | -4.27 | 2.605 | –", "-1.30 | -3.09 | 1.393 | (3.922)", "-0.83 | -1.97 | 0.583 | 2.822", "-0.38 | -0.91 | 0.129 | 1.795", "0.00 | 0.00 | 0.000 | 1.016", "0.25 | 0.60 | 0.059 | 0.597", "0.50 | 1.19 | 0.244 | 0.276", "0.75 | 1.79 | 0.561 | 0.072", "1.00 | 2.38 | 1.017 | 0.000", "1.35 | 3.22 | 1.904 | 0.155", "1.69 | 4.02 | 3.017 | 0.615", "2.03 | 4.82 | 4.369 | 1.413", "2.37 | 5.64 | (5.821) | 2.612"]}, "host_crystal": {"primitive_cell_Å": ["0.0000 5.0511 0.0000", "-0.0077 0.0000 5.0781", "5.2654 0.0000 -0.0080"], "supercell_matrix": [[-2, 1, -1], [1, -2, -1], [-1, -2, 1]], "nearest_image_Å": 12.5, "means_over_directions_in_r²SCAN": {"optical_permittivity": 4.88, "static_permittivity": 23.6, "mean_longitudinal_optical_phonon_meV": 83}, "masses_of_one_band_and_valley_in_HSE06": {"electron": {"density_of_states": 1.8, "harmonic_mean": 1.8}, "hole": {"density_of_states": 2.5, "harmonic_mean": 1.7}}}, "notes_on_the_results": {"notes_with_values_in_HSE06_unless_they_name_another_method": ["This C_O–Sc_Hf(+2) lies 0.16 eV above the lowest that was found at that charge, which lies on site 1 of O's 4 kinds (1 Hf and 2 Zr at a mean 2.11 Å in the crystal). The level between the two charges' lowest states, which needs a change of site, is at 3.21 eV from the valence band's edge.", "In C_O–Sc_Hf(+2), C has left its site.", "In C_O–Sc_Hf(+1), C has left its site.", "In the search for starts C_O–Sc_Hf(+1) had another spin within 0.1 eV, so its spin is undecided."]}, "run_times": ["HSE06 relaxation and search for lower electronic states in our DFT code, 4 runs (144 atoms): 29 to 48 s each on one H100.", "HSE06 in our DFT code: both charges' relaxations, the points of both curves, and the searches for lower electronic states (144 atoms): 209 s on one H100.", "HSE06 relaxation of the perfect supercell, and band edges in the primitive cell, in our DFT code (144 atoms): 24 s on one H200.", "HSE06 electron–phonon couplings with the band edges in our DFT code (144 atoms): 133 s on one H100.", "DD-r²SCAN in our DFT code: both charges' relaxations, the points of both curves, and the searches for lower electronic states (144 atoms): 250 s on one H100.", "DD-r²SCAN relaxation of the perfect supercell, and band edges in the primitive cell, in our DFT code (144 atoms): 24 s on one H200.", "HISS in our DFT code: both charges' relaxations, the points of both curves, and the searches for lower electronic states (144 atoms): 269 s on one H100.", "HISS relaxation of the perfect supercell, and band edges in the primitive cell, in our DFT code (144 atoms): 34 s on one H200.", "r²SCAN in our DFT code: both charges' relaxations, the points of both curves, and the searches for lower electronic states (144 atoms): 956 s on 32 vCPUs (Intel Xeon 6975P-C).", "r²SCAN relaxation of the perfect supercell, and band edges in the primitive cell, in our DFT code (144 atoms): 17 s on 32 vCPUs (AMD EPYC)."]}